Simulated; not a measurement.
{"formula": "LiAc2TaS6", "space_group": "R-3", "property": "spin–orbit splittings at the band edges", "method": {"name": "r²SCAN with spin–orbit coupling", "program": "dft", "known_error": "In our tests on 11 semiconductors with no atom heavier than tellurium, r²SCAN's split-off energies were typically 5% under the measured ones (in Carrier and Wei, arXiv:cond-mat/0403409), while its gaps are usually too narrow, and its spin splittings have had only one test against measurement (Sakano et al., arXiv:1205.3005)."}, "notes": ["The bands, and so the gap, were made self-consistent with spin–orbit coupling, with no atom moved.", "The crystal has an inversion, which with time reversal keeps every level twofold, so no band's spins are split.", "Coordinates of k are in the reciprocal axes of the conventional cell.", "The remaining notes are on the crystal's structure and ground state.", "The gap in r²SCAN is typically 20 to 30% too narrow, by our tests."], "values": {"r²SCAN_gap_without_the_coupling_eV": 1.21, "r²SCAN_gap_with_the_coupling_eV": 1.2, "valence_top_at": "Γ", "conduction_bottom_at": "zone-boundary point k = (0, 0.5, 1)", "valence_spin_splitting_meV": 0, "valence_spin_splitting_coefficient_α_eV_Å": 0, "conduction_spin_splitting_meV": 0, "conduction_spin_splitting_coefficient_α_eV_Å": 0}, "structure": {"cell": {"a": 6.993, "c": 15.936}, "sites": [["Li", "3a", 0, 0, 0], ["Ac", "6c", 0, 0, 0.2468], ["Ta", "3b", 0, 0, 0.5], ["S", "18f", 0.0123, 0.4285, 0.2521]], "relaxed_in": "r²SCAN", "starting_structure": "a calculated one from the Alexandria database"}, "ground_state": {"method": "r²SCAN", "program": "dft", "energy_above_hull_meV_per_atom": 10, "magnetic_order": "none"}, "notes_on_the_results": {"notes": ["Without the coupling, neither edge is a threefold level that lies clear of the other bands, so no split-off energy is given."]}, "run_times": {"this_property": ["r²SCAN+SOC single point with band energies (10 atoms, 50 k-points, with a search for the band edges over many further k-points): 2.4 min on 16 vCPUs (Intel Xeon)."]}}